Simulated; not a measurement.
{"material": "amorphous C₆₅H₃₅ at 1.858 g/cm³", "nominal_atomic_percent": {"C": 65.0, "H": 35.0}, "how_its_cells_were_made": "Learned potentials (NEPs) cooled 6 melts of about 132 atoms (starting temperature 4000 K) at 35 to 140 K/ps, at the stated density. Of several coolings of each, the amorphous one of lowest energy was annealed by the learned potential PET-MAD. The amorphous ones were 6 from NEP89. VASP, in r²SCAN+rVV10 without spin, then relaxed each glass's atoms at 0 K. Springs hindered gas molecules from forming while it was hot. The density is an input. So fast a quench leaves far more dangling bonds than a real film has, and the composition may really crystallise or unmix.", "cell": "Number 6 of 6. One cell's values scatter about the glass's.", "atoms_in_the_cell": {"C": 86, "H": 46}, "structure": {"method": "A learned potential's quench, last relaxed in r²SCAN+rVV10 by our DFT code.", "cubic_cell_side_angstrom": 9.881, "positions_angstrom": {"C": [[6.65, 7.3, 2.97], [0.33, 6.89, 5.0], [0.96, 7.88, 9.75], [9.68, 8.15, 4.98], [5.14, 0.38, 7.2], [5.02, 0.99, 1.55], [5.85, 8.14, 0.41], [1.6, 3.53, 3.0], [5.7, 3.2, 3.34], [9.54, 6.74, 7.25], [3.17, 4.18, 0.7], [5.1, 0.62, 0.13], [3.87, 4.43, 9.4], [8.7, 8.45, 0.92], [1.78, 4.2, 5.44], [4.94, 0.31, 5.79], [5.19, 9.09, 8.03], [2.9, 3.19, 2.9], [9.08, 8.06, 7.26], [9.26, 1.42, 2.01], [2.25, 7.39, 9.55], [6.68, 3.69, 4.14], [7.28, 4.74, 6.59], [9.29, 1.06, 4.83], [4.57, 9.02, 5.19], [4.96, 7.91, 7.36], [8.16, 7.71, 9.58], [0.96, 4.15, 1.81], [5.62, 5.24, 2.07], [0.32, 8.61, 0.84], [6.73, 5.81, 2.87], [4.43, 5.74, 6.81], [8.39, 8.61, 8.36], [5.33, 9.19, 9.5], [5.85, 8.19, 2.0], [6.94, 7.81, 4.2], [9.25, 8.85, 6.1], [9.27, 1.78, 0.58], [7.11, 5.17, 7.95], [8.45, 2.15, 2.85], [1.75, 0.18, 4.55], [1.71, 3.93, 0.52], [0.31, 0.51, 2.59], [7.99, 0.05, 8.26], [3.2, 3.88, 5.72], [7.1, 7.04, 5.38], [8.94, 0.38, 6.07], [7.48, 4.26, 8.93], [0.99, 4.21, 7.65], [3.77, 4.52, 6.95], [0.54, 0.62, 4.0], [6.71, 7.19, 9.55], [8.3, 0.95, 7.19], [3.97, 8.92, 3.87], [1.71, 2.66, 9.55], [5.21, 1.63, 7.79], [3.24, 7.42, 0.6], [8.13, 2.28, 0.09], [2.03, 3.23, 8.15], [3.21, 8.13, 1.8], [2.68, 9.39, 3.68], [7.66, 3.35, 6.34], [2.14, 9.45, 6.98], [5.09, 6.56, 7.81], [6.92, 5.07, 4.16], [0.55, 1.65, 9.52], [1.02, 4.87, 6.45], [2.24, 8.97, 2.35], [8.01, 2.42, 7.39], [4.36, 8.03, 2.72], [7.54, 2.88, 4.98], [0.31, 6.14, 6.2], [8.36, 1.97, 4.26], [4.55, 7.87, 5.99], [0.99, 3.57, 4.36], [3.72, 3.77, 1.9], [3.3, 4.07, 8.19], [7.93, 2.95, 8.69], [4.16, 6.57, 5.69], [1.88, 0.41, 5.99], [0.71, 6.36, 3.68], [6.32, 6.34, 8.5], [5.07, 4.04, 2.36], [7.15, 5.64, 5.41], [0.98, 9.38, 1.87], [5.15, 1.71, 9.17]], "H": [[8.51, 7.89, 1.85], [8.76, 6.81, 9.49], [8.18, 9.4, 1.05], [7.13, 7.59, 6.31], [0.33, 7.5, 8.99], [6.17, 9.19, 2.27], [5.26, 2.52, 7.18], [0.72, 7.15, 2.94], [6.02, 1.15, 1.98], [9.79, 3.88, 1.73], [7.93, 2.99, 2.42], [1.69, 5.88, 3.67], [4.48, 0.32, 2.2], [0.99, 0.66, 9.63], [4.5, 1.93, 1.59], [4.9, 4.73, 9.43], [4.94, 1.24, 5.24], [3.37, 2.65, 3.7], [3.81, 4.17, 4.85], [9.86, 3.98, 4.36], [9.4, 6.13, 8.13], [0.98, 5.24, 1.9], [3.65, 6.25, 4.79], [1.52, 1.4, 6.27], [7.33, 4.55, 0.08], [0.21, 4.47, 8.36], [5.21, 5.85, 1.29], [9.56, 8.59, 4.0], [1.34, 4.74, 9.77], [7.26, 2.34, 0.74], [7.65, 5.62, 2.26], [2.13, 9.78, 8.01], [4.11, 6.84, 0.37], [2.36, 8.4, 6.81], [0.14, 1.65, 8.51], [2.59, 2.08, 9.84], [2.21, 2.4, 7.47], [5.15, 2.68, 9.63], [6.93, 8.89, 4.34], [4.37, 6.98, 3.07], [2.42, 6.82, 8.64], [7.42, 0.45, 9.08], [3.33, 2.79, 5.77], [5.39, 2.18, 3.48], [0.83, 2.54, 4.73], [9.85, 5.62, 3.37]]}}, "density": {"method": "It's an input.", "g_per_cm3": 1.86}, "pressure": {"method": "The static pressure at that density, in r²SCAN+rVV10 by our DFT code.", "known_error": "It was within 1.5 GPa of VASP's in 19 films. It depends on the quench, and isn't a prediction of a deposited film's stress.", "gpa": 4.4}, "thermal_conductivity": {"method": "Calculated by the harmonic theory of Allen and Feldman, in r²SCAN+rVV10 without spin, by our plane-wave PAW DFT code. That relaxed the cell's atoms again at its volume, to 0.003 eV/Å, and found its force constants by perturbation theory, at 500 eV and the k-point (¼, ¼, ¼). They were interpolated to 4×4×4 wavevectors. The long-ranged forces of the Born charges are left out in this cell, where the filled and empty levels at that k-point, which may be a defect's, lie within 0.5 eV, and the levels there are smeared by 0.05 eV. A mode's diffusivity sums its couplings to the others by the heat flux, and we gave that sum's delta function a Gaussian's standard deviation of 2.5 meV, which is four spacings of the lower half of the modes. The modes have Bose–Einstein statistics, and the structure is frozen at every temperature. Anharmonicity, the long free paths of sound waves, any electrons' heat and a film's interfaces are left out.", "known_error": "It failed its check, and can read far too low. For 17 films of silicon nitride, silicon and carbon at room temperature, it gave a median 0.7 of the measured value, and 0.4 to 1.0 for eight in ten. It told them apart no better than one constant does. Hydrogenated silicon came out at a third of the measured value, and a bulk diamond-like carbon at under a tenth. Three carbon films read 0.8 to 1.5 at room temperature, and 0.4 to 0.9 at 100 K.", "at_300_k_w_per_m_k": 1.05, "along_x_y_and_z_at_300_k_w_per_m_k": [0.814, 0.922, 1.41], "by_temperature_w_per_m_k": {"100 K": 0.38, "150 K": 0.588, "200 K": 0.769, "250 K": 0.922, "300 K": 1.05, "400 K": 1.24, "500 K": 1.37, "600 K": 1.47}}, "run_times": ["r²SCAN+rVV10 relaxation, perturbation theory and Allen–Feldman sums in our DFT code (132 atoms): 545 s on 16 vCPUs (AMD EPYC)."]}